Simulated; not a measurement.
{"formula": "LiInSiO4", "space_group": "Pnma", "property": "electric field gradients and quadrupole couplings", "method": {"name": "r²SCAN", "program": "dft", "known_error": "In our tests on 74 crystals, 83 quadrupole couplings of various elements lay typically 10% from the measured ones, and within 25% four times in five, though small ones can be far off."}, "notes": ["The gradients are for atoms at rest. Vzz is the tensor's principal value of largest size. A coupling is the size of eQVzz/h, for the isotope's tabulated quadrupole moment Q (Stone, IAEA, INDC(NDS)-0833, 2021). A site's number counts its element's sites in the structure's order.", "Spin–orbit coupling is left out, which can move the gradients at and beside In. In our tests it moved some heavy elements' by next to nothing, and Bi's in Bi₂Se₃ by over half.", "The remaining notes are on the crystal's structure and ground state.", "The gap in r²SCAN is typically 20 to 30% too narrow, by our tests."], "caution": "Some of these results are doubtful; see the notes after them.", "values": {"sites": {"Li": {"Vzz_1e21_V_per_m2": -0.065, "asymmetry": 0.56, "isotope": "7Li", "quadrupole_coupling_size_MHz": 0.063, "highest_NQR_line_MHz": 0.033}, "In": {"Vzz_1e21_V_per_m2": 7.67, "asymmetry": 0.56, "Vzz_axis": "at 79° to its shortest bond (to O)", "isotope": "115In", "quadrupole_coupling_size_MHz": 143, "highest_NQR_line_MHz": 23.2}, "Si": {"Vzz_1e21_V_per_m2": -2.45, "asymmetry": 0.76}, "O1": {"Vzz_1e21_V_per_m2": 5.62, "asymmetry": 0.86, "isotope": "17O", "quadrupole_coupling_size_MHz": 3.48, "highest_NQR_line_MHz": 0.942}, "O2": {"Vzz_1e21_V_per_m2": 5.43, "asymmetry": 0.92, "isotope": "17O", "quadrupole_coupling_size_MHz": 3.36, "highest_NQR_line_MHz": 0.901}, "O3": {"Vzz_1e21_V_per_m2": -5.29, "asymmetry": 0.73, "isotope": "17O", "quadrupole_coupling_size_MHz": 3.28, "highest_NQR_line_MHz": 0.906}}}, "structure": {"cell": {"a": 10.493, "b": 6.073, "c": 4.846}, "sites": [["Li", "4a", 0, 0, 0], ["In", "4c", 0.2246, 0.25, 0.4768], ["Si", "4c", 0.4119, 0.25, 0.922], ["O", "4c", 0.0543, 0.25, 0.7079], ["O", "4c", 0.4031, 0.25, 0.2531], ["O", "8d", 0.1626, 0.5414, 0.2703]], "relaxed_in": "r²SCAN", "starting_structure": "a measured one from the Crystallography Open Database"}, "ground_state": {"method": "r²SCAN", "program": "dft", "energy_above_hull_meV_per_atom": 0, "magnetic_order": "none"}, "notes_on_the_results": {"notes": ["By Löwdin's projections, In's p orbital along the axis of Vzz holds 0.35 electrons, and the two across it 0.39 each on average. These counts move charge from anions to cations, so they compare only between sites with like neighbours, and to about 0.03 electron. In our tests an imbalance of under 0.2 electron followed the gradient poorly.", "Where the asymmetry is near 1, Vzz's sign and axis say little."]}, "run_times": {"this_property": ["r²SCAN single point with electric field gradients (28 atoms, 120 k-points): 8 s on 16 vCPUs (AMD EPYC).", "r²SCAN single point (28 atoms, 120 k-points): 11 s on 16 vCPUs (AMD EPYC).", "Together these used 5.1 vCPU-minutes."]}}